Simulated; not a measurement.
{"material": "Li(110) on B-ended Ta₂B(001) (CuAl₂ structure)", "family": "metal films on borides", "design": {"metal": "Li(110)", "substrate": "Ta2B(001):B"}, "interface": "Li(110) on B-ended Ta₂B(001) (CuAl₂ structure)", "metal_structure": "bcc", "model": "A clean film on a clean face, at 0 K. It is strained to a common cell with at least six of its atoms to a layer, and never to a smaller one or a multiple of that, even where the two lattices match, so it usually meets the face at many different sites. The work of adhesion is the work to part them, or twice the metal's surface energy if that is less. The contact angle follows from it by the Young–Dupré equation.", "method": "r²SCAN+rVV10 with PAW at 450 eV, in the DFT code. The learned potential PET-MAD searched for the face's reconstruction and the film's placing, and DFT relaxed the lowest that it found, with the ceramic's lower half held and the film's outer layers rigid. There is no dipole correction. Each material's crystal and surface energy, and an insulator's band edges, were calculated once beforehand, and aren't among this design's timed runs.", "check_against_measurements": {"summary": "The work of adhesion was compared with published wetting, mostly read at second hand (Samsonov 1973, Passerone 2006 and 2007, and others). Nearly all is of liquid drops, whose works were divided by 0.78, the median ratio of the liquids' measured tensions to the calculated surface energies. On 18 pairs, changes were 1.21 J/m² off, against 1.36 for predicting none. All 18 were calculated to wet fully, though 13 were measured at over 90°, perhaps on oxidised faces. Each value is then twice the metal's surface energy, whatever the substrate. With one disputed pair, Cu on TiB₂, the method is no better than predicting no change. The height is unchecked. Those pairs are all on TiB₂, ZrB₂ and HfB₂, so the other borides are unchecked, as are films of Sb, Bi and compounds.", "properties": {"work of adhesion": {"bar": "missed, with an error in a change of 1.21 J/m² where at most 0.45 was allowed, and 55% of signs right where 80% were needed", "least_change_taken_as_resolved": "1.3 J/m²"}}}, "warnings": ["This face's ending names its highest atoms, or an ionic crystal's highest cation, which needn't make up its whole outer plane."], "caution": "Some of these results are doubtful; see the notes after them.", "work_of_adhesion_J_per_m2": 1.1, "work_to_part_J_per_m2": 2.32, "work_to_part_before_sides_relax_J_per_m2": 2.53, "work_to_part_by_PET_MAD_J_per_m2": 2.23, "contact_angle_degrees": 0, "metal_surface_energy_J_per_m2": 0.55, "ceramic_surface_energy_mean_of_both_faces_J_per_m2": 3.34, "first_layer_above_highest_ceramic_atom_angstrom": 1.65, "first_layer_to_nearest_ceramic_atom": {"Li–Ta": {"least_angstrom": 2.76, "mean_angstrom": 2.78}, "Li–B": {"least_angstrom": 2.51, "mean_angstrom": 2.54}}, "in_the_top_angstrom_of_a_cell_of_the_bare_face": "2 B and 4 Ta", "area_angstrom2": 100.1, "film_principal_strains": [0.018, -0.0402], "angle_as_laid_between_film_shortest_in_plane_bond_and_face_shortest_repeat_degrees": 0.0, "k_mesh": [5, 2, 1], "crystals": ["Ta₂B is indexed in I4/mcm, with a = 5.775 Å, c = 4.853 Å, as DFT relaxed it. It started from the Crystallography Open Database's entry 1511330, which PET-MAD relaxed first."], "structure_relaxed_by_PET_MAD": {"cell_angstrom": [[5.775, 0.0, 0.0], [0.0, 17.326, 0.0], [0.0, 0.0, 28.27]], "elements": ["Ta", "Ta", "Ta", "Ta", "Ta", "Ta", "Ta", "Ta", "Ta", "Ta", "Ta", "Ta", "B", "B", "B", "B", "B", "B", "Ta", "Ta", "Ta", "Ta", "Ta", "Ta", "Ta", "Ta", "Ta", "Ta", "Ta", "Ta", "B", "B", "B", "B", "B", "B", "Ta", "Ta", "Ta", "Ta", "Ta", "Ta", "Ta", "Ta", "Ta", "Ta", "Ta", "Ta", "B", "B", "B", "B", "B", "B", "Ta", "Ta", "Ta", "Ta", "Ta", "Ta", "Ta", "Ta", "Ta", "Ta", "Ta", "Ta", "B", "B", "B", "B", "B", "B", "Li", "Li", "Li", "Li", "Li", "Li", "Li", "Li", "Li", "Li", "Li", "Li", "Li", "Li", "Li", "Li", "Li", "Li", "Li", "Li", "Li", "Li", "Li", "Li", "Li", "Li", "Li", "Li", "Li", "Li", "Li", "Li", "Li", "Li", "Li", "Li", "Li", "Li", "Li", "Li", "Li", "Li", "Li", "Li", "Li", "Li", "Li", "Li"], "positions_angstrom": [[4.829, 1.934, 5.5], [4.829, 7.709, 5.5], [4.829, 13.484, 5.5], [0.947, 3.842, 5.5], [0.947, 9.617, 5.5], [0.947, 15.392, 5.5], [1.934, 0.948, 5.5], [1.934, 6.723, 5.5], [1.934, 12.498, 5.5], [3.841, 4.83, 5.501], [3.841, 10.606, 5.501], [3.841, 16.381, 5.501], [2.888, 2.888, 6.632], [2.888, 8.663, 6.632], [2.888, 14.438, 6.632], [0.0, 0.001, 6.638], [0.0, 5.776, 6.638], [0.0, 11.551, 6.638], [1.92, 4.808, 7.89], [1.92, 10.583, 7.89], [1.92, 16.358, 7.89], [4.807, 3.856, 7.889], [4.807, 9.631, 7.889], [4.807, 15.406, 7.889], [3.855, 0.968, 7.889], [3.855, 6.743, 7.889], [3.855, 12.519, 7.889], [0.968, 1.92, 7.89], [0.968, 7.696, 7.89], [0.968, 13.471, 7.89], [0.0, 0.0, 9.082], [0.0, 5.775, 9.082], [0.0, 11.55, 9.082], [2.888, 2.888, 9.082], [2.888, 8.663, 9.082], [2.888, 14.438, 9.082], [4.801, 1.913, 10.349], [4.799, 7.688, 10.35], [4.799, 13.464, 10.351], [0.974, 3.864, 10.348], [0.972, 9.64, 10.348], [0.974, 15.414, 10.35], [1.913, 0.977, 10.349], [1.911, 6.752, 10.349], [1.911, 12.528, 10.351], [3.862, 4.802, 10.348], [3.861, 10.576, 10.35], [3.862, 16.351, 10.351], [2.891, 2.89, 11.663], [2.884, 8.663, 11.661], [2.887, 14.439, 11.666], [5.776, -0.001, 11.664], [5.775, 5.776, 11.664], [5.773, 11.552, 11.665], [1.927, 4.815, 12.771], [1.92, 10.586, 12.779], [1.925, 16.363, 12.779], [4.819, 3.847, 12.774], [4.806, 9.628, 12.78], [4.812, 15.401, 12.781], [3.854, 0.967, 12.78], [3.849, 6.74, 12.776], [3.85, 12.518, 12.782], [0.969, 1.921, 12.778], [0.957, 7.701, 12.777], [0.962, 13.474, 12.782], [5.777, -0.003, 13.588], [5.776, 5.771, 13.596], [5.776, 11.548, 13.589], [2.893, 2.893, 13.588], [2.881, 8.66, 13.588], [2.887, 14.44, 13.595], [7.731, 24.238, 15.206], [6.726, 21.351, 15.195], [4.842, 24.836, 15.209], [3.837, 21.97, 15.198], [4.942, 19.035, 15.209], [6.648, 15.615, 15.225], [7.791, 12.703, 15.206], [7.824, 18.534, 15.216], [3.769, 16.178, 15.206], [4.907, 13.239, 15.231], [6.601, 27.153, 15.206], [9.496, 27.666, 15.22], [7.969, 26.026, 17.75], [8.698, 23.111, 17.915], [5.09, 26.038, 17.903], [5.813, 23.111, 17.699], [6.446, 20.169, 17.898], [7.818, 17.294, 17.9], [8.67, 14.439, 17.716], [3.57, 20.184, 17.753], [4.921, 17.329, 17.808], [5.784, 14.444, 17.923], [6.628, 11.56, 17.798], [3.729, 11.592, 17.905], [6.81, 24.516, 20.313], [7.773, 21.628, 20.313], [3.923, 24.516, 20.313], [4.885, 21.628, 20.313], [5.848, 18.741, 20.313], [6.81, 15.853, 20.313], [7.773, 12.965, 20.313], [8.736, 18.741, 20.313], [3.923, 15.853, 20.313], [4.885, 12.965, 20.313], [5.848, 27.403, 20.313], [8.736, 27.403, 20.313], [7.773, 25.96, 22.77], [8.736, 23.072, 22.77], [4.885, 25.96, 22.77], [5.848, 23.072, 22.77], [6.81, 20.184, 22.77], [7.773, 17.297, 22.77], [8.736, 14.409, 22.77], [3.923, 20.184, 22.77], [4.885, 17.297, 22.77], [5.848, 14.409, 22.77], [6.81, 11.522, 22.77], [3.923, 11.522, 22.77]]}, "structure_relaxed_by_DFT": {"cell_angstrom": [[5.775, 0.0, 0.0], [0.0, 17.326, 0.0], [0.0, 0.0, 28.27]], "elements": ["Ta", "Ta", "Ta", "Ta", "Ta", "Ta", "Ta", "Ta", "Ta", "Ta", "Ta", "Ta", "B", "B", "B", "B", "B", "B", "Ta", "Ta", "Ta", "Ta", "Ta", "Ta", "Ta", "Ta", "Ta", "Ta", "Ta", "Ta", "B", "B", "B", "B", "B", "B", "Ta", "Ta", "Ta", "Ta", "Ta", "Ta", "Ta", "Ta", "Ta", "Ta", "Ta", "Ta", "B", "B", "B", "B", "B", "B", "Ta", "Ta", "Ta", "Ta", "Ta", "Ta", "Ta", "Ta", "Ta", "Ta", "Ta", "Ta", "B", "B", "B", "B", "B", "B", "Li", "Li", "Li", "Li", "Li", "Li", "Li", "Li", "Li", "Li", "Li", "Li", "Li", "Li", "Li", "Li", "Li", "Li", "Li", "Li", "Li", "Li", "Li", "Li", "Li", "Li", "Li", "Li", "Li", "Li", "Li", "Li", "Li", "Li", "Li", "Li", "Li", "Li", "Li", "Li", "Li", "Li", "Li", "Li", "Li", "Li", "Li", "Li"], "positions_angstrom": [[4.829, 1.934, 5.5], [4.829, 7.709, 5.5], [4.829, 13.484, 5.5], [0.947, 3.842, 5.5], [0.947, 9.617, 5.5], [0.947, 15.392, 5.5], [1.934, 0.948, 5.5], [1.934, 6.723, 5.5], [1.934, 12.498, 5.5], [3.841, 4.83, 5.501], [3.841, 10.606, 5.501], [3.841, 16.381, 5.501], [2.888, 2.888, 6.632], [2.888, 8.663, 6.632], [2.888, 14.438, 6.632], [0.0, 0.001, 6.638], [0.0, 5.776, 6.638], [0.0, 11.551, 6.638], [1.92, 4.808, 7.89], [1.92, 10.583, 7.89], [1.92, 16.358, 7.89], [4.807, 3.856, 7.889], [4.807, 9.631, 7.889], [4.807, 15.406, 7.889], [3.855, 0.968, 7.889], [3.855, 6.743, 7.889], [3.855, 12.519, 7.889], [0.968, 1.92, 7.89], [0.968, 7.696, 7.89], [0.968, 13.471, 7.89], [0.0, 0.0, 9.082], [0.0, 5.775, 9.082], [0.0, 11.55, 9.082], [2.888, 2.888, 9.082], [2.888, 8.663, 9.082], [2.888, 14.438, 9.082], [4.809, 1.92, 10.312], [4.808, 7.696, 10.311], [4.809, 13.471, 10.312], [0.966, 3.855, 10.311], [0.965, 9.63, 10.312], [0.965, 15.405, 10.312], [1.921, 0.967, 10.311], [1.92, 6.742, 10.311], [1.921, 12.518, 10.312], [3.854, 4.808, 10.311], [3.853, 10.583, 10.311], [3.854, 16.358, 10.312], [2.89, 2.887, 11.567], [2.884, 8.662, 11.567], [2.887, 14.438, 11.567], [5.774, -0.001, 11.568], [5.775, 5.775, 11.567], [5.775, 11.551, 11.567], [1.934, 4.821, 12.712], [1.93, 10.595, 12.718], [1.931, 16.369, 12.716], [4.824, 3.84, 12.714], [4.814, 9.62, 12.715], [4.819, 15.392, 12.717], [3.844, 0.955, 12.718], [3.841, 6.729, 12.712], [3.843, 12.506, 12.717], [0.96, 1.929, 12.716], [0.95, 7.71, 12.714], [0.955, 13.483, 12.717], [5.774, -0.001, 13.509], [5.775, 5.775, 13.516], [5.775, 11.55, 13.508], [2.89, 2.89, 13.512], [2.884, 8.659, 13.511], [2.887, 14.438, 13.509], [7.743, 24.232, 15.154], [6.706, 21.354, 15.153], [4.851, 24.844, 15.154], [3.816, 21.973, 15.154], [4.944, 19.054, 15.155], [6.628, 15.64, 15.187], [7.814, 12.729, 15.165], [7.83, 18.519, 15.172], [3.74, 16.15, 15.165], [4.925, 13.235, 15.188], [6.6, 27.157, 15.156], [9.489, 27.676, 15.175], [7.94, 26.01, 17.71], [8.691, 23.106, 17.851], [5.047, 26.031, 17.843], [5.803, 23.1, 17.656], [6.508, 20.17, 17.843], [7.806, 17.303, 17.846], [8.676, 14.44, 17.677], [3.614, 20.194, 17.706], [4.919, 17.331, 17.74], [5.79, 14.44, 17.859], [6.651, 11.547, 17.742], [3.764, 11.576, 17.844], [6.806, 24.517, 20.278], [7.769, 21.629, 20.278], [3.919, 24.517, 20.278], [4.881, 21.629, 20.278], [5.844, 18.742, 20.278], [6.806, 15.854, 20.278], [7.769, 12.967, 20.278], [8.731, 18.742, 20.278], [3.919, 15.854, 20.278], [4.881, 12.967, 20.278], [5.844, 27.405, 20.278], [8.731, 27.405, 20.278], [7.769, 25.961, 22.735], [8.731, 23.073, 22.735], [4.881, 25.961, 22.735], [5.844, 23.073, 22.735], [6.806, 20.186, 22.735], [7.769, 17.298, 22.735], [8.731, 14.41, 22.735], [3.919, 20.186, 22.735], [4.881, 17.298, 22.735], [5.844, 14.41, 22.735], [6.806, 11.523, 22.735], [3.919, 11.523, 22.735]]}, "work_of_adhesion_is_capped": "The calculated work to part is larger than the metal's own work of cohesion, so the work of adhesion is the latter. The work to part is the interface's, and a margin of under about 0.1 J/m² doesn't settle which would break first.", "notes_on_the_results": {"warnings": ["The first layer's atoms have moved sideways against one another by 0.8 Å in rms, so that layer has turned or rearranged under the rest of the film, and the results are for that structure. In PET-MAD this placing takes 2.23 J/m² to part, against a median of 2.23 for all 16."]}, "run_times": ["search of a film's placings with PET-MAD (120 atoms): 111 s on 16 vCPUs (AMD EPYC).", "r²SCAN+rVV10 relaxation of a slab, 5 runs (48 to 120 atoms): 20 to 949 s each on 16 vCPUs (AMD EPYC, Intel Xeon)."]}